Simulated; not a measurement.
{"formula": "Cu2CdGeSe3S", "space_group": "Cm", "property": "point defect", "of": {"defect": "Fe on Cu's site"}, "method": {"name": "HSE06 supercell at one k-point, with the atoms held where r²SCAN left them after a search in PBEsol, and corrected for its size", "program": "VASP 6.6.1, with our DFT code for the band gap and the permittivities, and pydefect 0.10.1 for the correction", "known_error": "Twelve levels of V to Ni in five semiconductors, none an oxide or halide, lay 0.2 eV too near the valence band on average and up to 0.75."}, "notes": ["Charges from +3 to −1 were calculated, in a supercell of 48 atoms whose images lie 10.5 Å apart. There, at one mean-value k-point, away from Γ, VASP relaxed 23 defect structures with PBEsol, and then, with r²SCAN, the best at each charge that the defect held. A relaxation stops, often at its first step in the second functional, once it is predicted to gain under 4 meV more in the first or 8 meV in the second, and that gain is counted. One that runs out of steps may have up to 50 meV left. The size correction (after Kumagai and Oba) uses a static permittivity of 11.6 to 12.0 by axis, from our DFT code's perturbation theory with r²SCAN. That functional gives this crystal a direct gap of only 0.30 eV, so the permittivity is a rough one, from a coarse k-mesh that avoids the points of high symmetry.", "Only the nearest neighbours are listed, so longer bonds may be left out.", "The remaining notes are on the crystal's structure and ground state.", "r²SCAN puts Cu's and Ag's filled d levels too high, so such a compound's gap is typically 0.6 to 1.1 eV too narrow, and can close."], "caution": "Some of these results are doubtful; see the notes after them.", "values": {"host_band_gap_eV": 1.02, "stable_charges": [1, 0], "further_charges_may_be_stable": true, "transition_levels": [{"charges": "+1/0", "above_valence_band_eV": null, "below_conduction_band_eV": null}]}, "structure": {"cell": {"a": 8.054, "b": 8.074, "c": 6.76, "beta": 126.05}, "sites": [["Cu", "4b", 0, 0.2356, 0], ["Cd", "2a", 0.4869, 0, 0.4781], ["Ge", "2a", 0.9993, 0, 0.4831], ["Se", "2a", 0.6307, 0, 0.2102], ["Se", "4b", 0.1311, 0.2315, 0.757], ["S", "2a", 0.0929, 0, 0.2239]], "relaxed_in": "r²SCAN", "starting_structure": "a calculated one from the Open Quantum Materials Database"}, "ground_state": {"method": "r²SCAN", "program": "our DFT code", "energy_above_hull_meV_per_atom": 9, "magnetic_order": "none"}, "notes_on_the_results": {"notes": ["VASP then ran HSE06 on three of the defect's structures and on the perfect cell, with the atoms held. Those are the states that were stable in r²SCAN or might become so, with any other spin that lay lowest in PBEsol but that neither of the two could hold, and the hybrid hasn't tested any other charge. The valence-band top is the perfect cell's highest level, moved by r²SCAN's step from its k-point to the true top, and the gap of 1.0 eV is HSE06's by our DFT code.", "As the Fermi level rises through the gap, the defect's charge goes from +1 to 0. (+1/0) isn't settled: at a charge of 0, a further electron may well be held like the one before it, but this method can't show by how much. It isn't known whether the defect can turn negative.", "Counting from the valence-band top, the study from r²SCAN's energies, in the same gap, has (+1/0) at 0.92 eV.", "At a charge of +1, with four unpaired electrons and 94% of the atoms' spin on one Fe, it has 1 S at 2.31 Å and 3 Se at 2.44 Å, where Cu had 1 S at 2.27 Å and 3 Se at 2.42 Å.", "In HSE06 some of the charge is in a band at a charge of +3, so that state is left out.", "At a charge of +3 at least one starting structure didn't settle, or rearranged the whole cell, and is left out. Where Fe has a partly filled d or f shell, its levels are less sure, since its structures and spins come from semilocal functionals, and a hybrid too can misplace such a shell.", "These further numbers aren't settled. By HSE06's own states, at +3, +1 and 0, (+1/0) lies 0.17 eV inside the conduction band."]}, "run_times": {"this_property": ["Our DFT code, r²SCAN single point (8 atoms, 60 k-points): 16 s on 4 vCPUs (Intel Xeon Platinum 8175M).", "Our DFT code, HSE06 single point with band energies (8 atoms, 80 k-points, bands at 1 k-point): 80 s on 16 vCPUs (AMD EPYC).", "Our DFT code, r²SCAN single point with band energies (8 atoms, 5×5×5 k-mesh, bands at 4 k-points): 15 s on 4 vCPUs (AMD EPYC).", "Our DFT code, r²SCAN DFPT permittivity and Born charges with their ground state (8 atoms, 48 k-points): 2.5 min on 16 vCPUs (AMD EPYC).", "Our DFT code, r²SCAN DFPT Γ-point phonons with their ground state (8 atoms, 48 k-points): 15 min on 16 vCPUs (AMD EPYC).", "pydefect, finite-size charge corrections, 27 runs: 2 to 3 s each on 4 vCPUs, summing to 60 s.", "Its runs, timed or not, include those on the perfect crystal, and the semilocal search for the defect's structures."]}}